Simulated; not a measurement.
{"formula": "CaUTaO6", "space_group": "P-31c", "property": "band gap", "method": {"name": "HSE06, without phonons or spin–orbit coupling", "program": "dft", "known_error": "We have no test on such magnets, and in our tests on four magnetic dioxides of actinides HSE06 missed the measured gap by 0.3 eV on average."}, "notes": ["HSE06's band edges were sought on its k-mesh, at points where the ground state's bands lie at or near their edges, and where its own levels pointed to a narrower gap. So a place that symmetry doesn't fix is usually taken from those bands, and is only rough.", "Spin–orbit coupling, which is left out, splits a partly filled f shell, and may change this gap markedly.", "Coordinates of k are in the reciprocal axes of the conventional cell.", "The remaining notes are on the crystal's structure and ground state.", "The ground state's moments on uranium are the spins alone, without the orbital moments that spin–orbit coupling brings. The real moments on uranium, and their order, may be quite different, or they may vanish.", "r²SCAN+U can choose the wrong magnetic order, or give one to a crystal that really has none."], "caution": "The crystal's structure or ground state is in some doubt; see the notes after the results.", "values": {"band_gap_eV": 3.61, "gap_type": "direct", "valence_top_at": "near k = (0.3, 0.03, 0.01)", "conduction_bottom_at": "near k = (0.3, 0.03, 0.01)", "least_direct_gap_eV": 3.61, "band_gap_with_spin_orbit_eV": null, "sizes_of_the_largest_moments_within_atomic_spheres_μB": {"U": 0.89}}, "structure": {"cell": {"a": 5.567, "c": 9.609}, "sites": [["Ca", "2b", 0, 0, 0], ["U", "2c", "1/3", "2/3", 0.25], ["Ta", "2d", "2/3", "1/3", 0.25], ["O", "12i", 0.0214, 0.3734, 0.6393]], "relaxed_in": "r²SCAN+U (U = 1 eV on uranium)", "starting_structure": "a calculated one from the Alexandria database"}, "ground_state": {"method": "r²SCAN+U", "program": "dft", "energy_above_hull_meV_per_atom": 65, "band_gap_eV": 2.34, "band_gap_with_spin_orbit_eV": 2.14, "magnetic_order": "ferromagnetic", "kind_of_order_is_decided_in_this_method": false}, "notes_on_the_results": {"notes": ["Both edges belong to the majority spin.", "The valence bands are as high at M, to within 0.01 eV.", "HSE06 with spin–orbit coupling isn't set up here for magnets. The change that the coupling makes in r²SCAN+U would leave a gap of 3.42 eV, but what it does to this partly filled shell there needn't hold in HSE06.", "The remaining notes are on the crystal's structure and ground state.", "The magnetic order is undecided, since the lowest states are too close to rank with confidence.", "The gap depends on the order: in r²SCAN+U and on the same k-points, another state, with opposed spins and no net moment, has a gap that is 0.05 eV wider."]}, "run_times": {"this_property": ["HSE06 single point with band energies, 2 runs (18 atoms, 48 k-points, bands at 3 k-points, spin-polarised): 2.1 to 2.7 min each on 16 vCPUs (Intel Xeon).", "PBEsol+U single point, 2 runs (18 atoms, 12 k-points, spin-polarised): 12 to 13 s each on 4 vCPUs (Intel Xeon).", "PBEsol+U search for the lowest filling of the orbitals (18 atoms, 12 k-points, spin-polarised, light settings): 35 s on 4 vCPUs (Intel Xeon).", "Together these used 80 vCPU-minutes."]}}